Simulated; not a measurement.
{"material": "amorphous La₀.₈Nb₀.₂O₁.₇ on monolayer WS₂", "family": "amorphous insulators on monolayer channels", "design": {"channel": "WS2", "host": "La", "guest": "Nb", "share": 0.2, "nitrogen": 0}, "what": "one periodic stack of amorphous La₀.₈Nb₀.₂O₁.₇ and monolayer WS₂, with two interfaces", "formula": "La32Nb8W12H8O72S24", "method": "A stack is periodic, with one perfect trigonal prismatic sheet of 12 formula units between the two faces of a film of the insulator. The film was melted and quenched alone by the learned potential PET-MAD, with every mass set to 25 u, and four hydrogens on each face, which extra anions balance (two H₂O in an oxide). Restraints kept it within 21 Å, the anions apart, and each hydrogen on an anion near its face. That potential, with D3's dispersion, laid the sheet on the film and set the stack's height. Then r²SCAN+rVV10 relaxed its atoms for up to about eight steps at Γ, and r²SCAN at one other k-point lined up the sheet and the film's middle by the potentials at their atoms. The insulator's edges are medians over 6 cells of the glass alone, which PET-MAD quenched and r²SCAN relaxed. They are from PBE0 with 1/ε∞ of exact exchange, in one snapshot of PET-MAD's zero-point and 300 K vibrations. The sheet is cut from the 2H crystal, as r²SCAN+rVV10 relaxes that. Its edges are the free sheet's in HSE06, each moved as spin–orbit coupling moves r²SCAN's. The code is our DFT code, but for the crystal, the spin–orbit shifts and the glass's ε∞, which are VASP's.", "check_against_measurements": {"summary": "This method failed its check, against 20 barriers for holes by photoemission on MoS₂ and WS₂ of one or more layers. A change of insulator was 1.31 eV off (root mean square), where 0.5 was allowed and predicting no change gives 1.28. The values were 1.0 eV off, and the worst, one each of TiO₂ and ZnO, 2.5 eV. Three changes of channel on silica were 0.95 eV off, against 0.57. Six conduction edges by internal photoemission were from 0.4 eV too low to 1.4 eV too high. These figures are from before hydrogen was tethered to the anions in the melt. The channel's gap, which the barrier for electrons subtracts, is unchecked, as are the density, the permittivity and the bonds.", "properties": {}}, "caveats": ["The barriers rest on the dipoles of the film's faces, which the potential and the assumed amount of hydrogen set, and the standard errors leave that out. The potential feels no long-range field, and nothing keeps a film unpolarised. So a stack's barriers are for the film's middle, between faces whose own can differ by 2 eV. An insulator that is grown on a sheet may meet it quite differently, and its screening of the sheet's gap isn't included.", "A stack has a gap if r²SCAN gives it over 0.3 eV at its one k-point. The others are averaged in, and the mean is unsound if they are the majority.", "By our own rule, a cell is partly crystallised if its cations' strongest Bragg peak is over half a perfect crystal's. Glassy ones have 0.15 to 0.4 of it, and some lie between.", "The hybrid's gaps of these glasses can miss those of real films by about 2 eV either way. Silica's is 9.9 eV against a measured 8.9 (Afanas'ev and Stesmans, 2000).", "The quick quench leaves defects in some films, such as molecules of water, or silicon with under four anions."], "this_stack": {"electron_barrier_ev": 4.016, "hole_barrier_ev": -0.677, "r2scan_gap_at_one_k_point_ev": 0.635}, "mean_of_all_stacks": {"electron_barrier_ev": 3.035, "hole_barrier_ev": 0.305, "percent_with_a_gap": 100.0}, "partly_crystallised": false, "strongest_bragg_peak_of_the_cations": 0.349, "closest_pair_across_without_hydrogen": {"atoms": "S–O", "angstrom": 2.94}, "hydrogens_on_no_anion": 0, "oxygens_with_two_or_more_hydrogens": 0, "quench_ps": 13.8, "structure_from_learned_potential": {"lattice_angstrom": [[10.97, 0.0, 0.0], [-5.485, 9.5, 0.0], [0.0, 0.0, 24.985]], "sites_fractional": [["W", 0.2088, 0.6852, 0.0529], ["S", 0.8743, 0.3505, 0.9908], ["S", 0.8773, 0.3542, 0.1161], ["W", 0.3761, 0.0188, 0.0547], ["S", 0.0428, 0.6862, 0.99], ["S", 0.0422, 0.6852, 0.115], ["W", 0.2086, 0.1861, 0.0543], ["S", 0.8746, 0.8524, 0.992], ["S", 0.8768, 0.8514, 0.1164], ["W", 0.3762, 0.52, 0.0538], ["S", 0.0408, 0.1831, 0.9914], ["S", 0.0427, 0.1872, 0.1166], ["W", 0.5427, 0.8525, 0.0545], ["S", 0.2097, 0.5178, 0.9903], ["S", 0.208, 0.5189, 0.1149], ["W", 0.5442, 0.3523, 0.0545], ["S", 0.2112, 0.0205, 0.992], ["S", 0.2081, 0.0195, 0.1161], ["W", 0.7091, 0.6846, 0.0538], ["S", 0.3788, 0.3534, 0.9931], ["S", 0.3761, 0.3535, 0.1164], ["W", 0.8755, 0.0192, 0.0547], ["S", 0.5428, 0.6862, 0.9914], ["S", 0.5428, 0.6852, 0.1162], ["W", 0.7086, 0.1847, 0.0549], ["S", 0.3766, 0.8524, 0.9921], ["S", 0.3738, 0.8506, 0.1168], ["W", 0.8755, 0.5187, 0.0529], ["S", 0.5425, 0.1847, 0.9919], ["S", 0.5423, 0.1854, 0.1174], ["W", 0.043, 0.8525, 0.0535], ["S", 0.7081, 0.5181, 0.9908], ["S", 0.7113, 0.5196, 0.116], ["W", 0.0419, 0.3513, 0.0531], ["S", 0.7088, 0.0185, 0.9921], ["S", 0.7088, 0.0187, 0.1177], ["O", 0.0485, 0.8951, 0.8821], ["O", 0.6262, 0.939, 0.3578], ["O", 0.2109, 0.7564, 0.6886], ["O", 0.9974, 0.4558, 0.6472], ["Nb", 0.1482, 0.3099, 0.2873], ["La", 0.8942, 0.9396, 0.6902], ["La", 0.391, 0.1319, 0.2949], ["O", 0.4481, 0.6416, 0.4011], ["O", 0.7882, 0.687, 0.728], ["O", 0.6087, 0.5658, 0.3084], ["O", 0.6366, 0.5721, 0.4413], ["Nb", 0.0889, 0.9932, 0.3983], ["La", 0.9755, 0.896, 0.5431], ["O", 0.2248, 0.0269, 0.5592], ["O", 0.2117, 0.6456, 0.8575], ["O", 0.3324, 0.3238, 0.2889], ["La", 0.5374, 0.2663, 0.7563], ["La", 0.1265, 0.6017, 0.2335], ["La", 0.0199, 0.1059, 0.8424], ["O", 0.0281, 0.8683, 0.3422], ["O", 0.6698, 0.6879, 0.6281], ["O", 0.4424, 0.6845, 0.5486], ["O", 0.676, 0.8771, 0.7464], ["O", 0.5468, 0.3678, 0.2237], ["O", 0.1853, 0.5159, 0.7553], ["Nb", 0.5978, 0.8686, 0.8219], ["O", 0.1862, 0.2753, 0.7869], ["O", 0.2592, 0.7227, 0.4398], ["O", 0.9297, 0.0071, 0.4171], ["La", 0.6385, 0.911, 0.5696], ["O", 0.9193, 0.625, 0.2422], ["O", 0.627, 0.1807, 0.2817], ["La", 0.4304, 0.4191, 0.3806], ["O", 0.8847, 0.0068, 0.5965], ["O", 0.9802, 0.9458, 0.7751], ["La", 0.5942, 0.5622, 0.5512], ["O", 0.986, 0.3563, 0.284], ["La", 0.8857, 0.5998, 0.6632], ["O", 0.3803, 0.3904, 0.483], ["O", 0.8653, 0.5574, 0.3698], ["La", 0.3132, 0.4925, 0.8306], ["O", 0.7409, 0.0962, 0.6677], ["O", 0.1151, 0.1702, 0.5179], ["O", 0.1839, 0.3828, 0.3581], ["O", 0.7351, 0.3574, 0.8091], ["O", 0.7685, 0.9753, 0.8561], ["O", 0.4102, 0.1459, 0.4772], ["La", 0.7178, 0.193, 0.8647], ["O", 0.8321, 0.2245, 0.3834], ["O", 0.5085, 0.9278, 0.8727], ["La", 0.266, 0.6259, 0.6223], ["O", 0.036, 0.4189, 0.4617], ["Nb", 0.2473, 0.3019, 0.7146], ["O", 0.7104, 0.3601, 0.6917], ["Nb", 0.7793, 0.5311, 0.4359], ["O", 0.1569, 0.6492, 0.3159], ["La", 0.7283, 0.4372, 0.2903], ["O", 0.4049, 0.7927, 0.7731], ["O", 0.8297, 0.2426, 0.5558], ["O", 0.0121, 0.8519, 0.6395], ["La", 0.2877, 0.9063, 0.8756], ["La", 0.955, 0.8411, 0.2567], ["La", 0.9631, 0.5037, 0.538], ["O", 0.2347, 0.2959, 0.8868], ["O", 0.6554, 0.9979, 0.4747], ["O", 0.5514, 0.6824, 0.8322], ["La", 0.5931, 0.1447, 0.4121], ["La", 0.9182, 0.3516, 0.7435], ["La", 0.2645, 0.9673, 0.6411], ["O", 0.5738, 0.3224, 0.3661], ["O", 0.48, 0.0707, 0.6928], ["O", 0.2936, 0.1688, 0.6962], ["La", 0.7801, 0.1016, 0.2993], ["La", 0.556, 0.6397, 0.7068], ["La", 0.639, 0.2421, 0.606], ["O", 0.1617, 0.7322, 0.5684], ["Nb", 0.3171, 0.2131, 0.5198], ["La", 0.6755, 0.8167, 0.4241], ["O", 0.9885, 0.5928, 0.7552], ["O", 0.4367, 0.1504, 0.8507], ["O", 0.2107, 0.9241, 0.2393], ["O", 0.3921, 0.0016, 0.3635], ["O", 0.6284, 0.07, 0.78], ["O", 0.3174, 0.4511, 0.6634], ["O", 0.0201, 0.1165, 0.2777], ["O", 0.0485, 0.208, 0.6948], ["La", 0.9046, 0.1802, 0.4691], ["O", 0.4006, 0.7337, 0.251], ["O", 0.1233, 0.922, 0.4593], ["La", 0.4867, 0.5568, 0.2388], ["O", 0.1701, 0.8331, 0.7978], ["La", 0.912, 0.7284, 0.8048], ["O", 0.728, 0.833, 0.2374], ["O", 0.9308, 0.2631, 0.8286], ["La", 0.3083, 0.8947, 0.5029], ["O", 0.9067, 0.6558, 0.4845], ["La", 0.2859, 0.5462, 0.4788], ["La", 0.0225, 0.4655, 0.3726], ["La", 0.3741, 0.7843, 0.3536], ["O", 0.4438, 0.3007, 0.5765], ["O", 0.4762, 0.0037, 0.5793], ["O", 0.2287, 0.4483, 0.2322], ["O", 0.7464, 0.3654, 0.4671], ["O", 0.7381, 0.799, 0.515], ["O", 0.5013, 0.8173, 0.663], ["Nb", 0.2032, 0.7003, 0.7587], ["La", 0.0164, 0.2543, 0.6049], ["O", 0.7622, 0.4888, 0.5828], ["O", 0.4381, 0.4246, 0.7542], ["Nb", 0.5848, 0.9804, 0.7077], ["O", 0.1557, 0.4586, 0.5587], ["O", 0.2435, 0.1568, 0.3773], ["H", 0.5628, 0.3287, 0.1917], ["H", 0.2362, 0.9452, 0.2021], ["H", 0.7297, 0.8722, 0.2026], ["H", 0.4698, 0.8195, 0.2341], ["H", 0.0085, 0.8771, 0.9176], ["H", 0.4062, 0.2095, 0.8681], ["H", 0.1212, 0.5812, 0.8729], ["H", 0.2459, 0.3058, 0.9249]]}, "structure_after_r2scan": {"lattice_angstrom": [[10.97, 0.0, 0.0], [-5.485, 9.5, 0.0], [0.0, 0.0, 24.985]], "sites_fractional": [["W", 0.2355, 0.7219, 0.0523], ["S", 0.9017, 0.3882, 0.9897], ["S", 0.9025, 0.3892, 0.1156], ["W", 0.4018, 0.0548, 0.0524], ["S", 0.0688, 0.7218, 0.9897], ["S", 0.0686, 0.7213, 0.1153], ["W", 0.2349, 0.2228, 0.0522], ["S", 0.9011, 0.8892, 0.9908], ["S", 0.9027, 0.8883, 0.1159], ["W", 0.4023, 0.5564, 0.0522], ["S", 0.0661, 0.2207, 0.9898], ["S", 0.0693, 0.2227, 0.116], ["W", 0.5684, 0.8889, 0.0526], ["S", 0.2353, 0.5548, 0.9892], ["S", 0.2356, 0.5558, 0.1147], ["W", 0.5706, 0.39, 0.0527], ["S", 0.2352, 0.0552, 0.9897], ["S", 0.2362, 0.057, 0.115], ["W", 0.7353, 0.7212, 0.0528], ["S", 0.4053, 0.3914, 0.9905], ["S", 0.4019, 0.3893, 0.1146], ["W", 0.9019, 0.0559, 0.0534], ["S", 0.5695, 0.7232, 0.9895], ["S", 0.5685, 0.7219, 0.1154], ["W", 0.7357, 0.2214, 0.053], ["S", 0.4014, 0.8879, 0.9898], ["S", 0.4014, 0.8886, 0.1157], ["W", 0.9016, 0.5555, 0.0525], ["S", 0.5697, 0.222, 0.9897], ["S", 0.5685, 0.2213, 0.1149], ["W", 0.0692, 0.8888, 0.0527], ["S", 0.7361, 0.5562, 0.9893], ["S", 0.7363, 0.5555, 0.1157], ["W", 0.0687, 0.3881, 0.0525], ["S", 0.7354, 0.055, 0.99], ["S", 0.7347, 0.0549, 0.1162], ["O", 0.0511, 0.878, 0.8812], ["O", 0.61, 0.9204, 0.3565], ["O", 0.1902, 0.7405, 0.6864], ["O", 0.0008, 0.4335, 0.6559], ["Nb", 0.138, 0.2963, 0.2836], ["La", 0.8817, 0.9251, 0.69], ["La", 0.3344, 0.0816, 0.303], ["O", 0.4346, 0.6293, 0.4017], ["O", 0.7767, 0.6668, 0.7246], ["O", 0.5991, 0.5535, 0.3083], ["O", 0.622, 0.5618, 0.4394], ["Nb", 0.0942, 0.9876, 0.4058], ["La", 0.9729, 0.8792, 0.545], ["O", 0.2213, 0.0163, 0.5624], ["O", 0.1941, 0.634, 0.849], ["O", 0.3177, 0.296, 0.2865], ["La", 0.5433, 0.2757, 0.7579], ["La", 0.1108, 0.5817, 0.2349], ["La", 0.0124, 0.092, 0.8418], ["O", 0.0837, 0.8997, 0.341], ["O", 0.6255, 0.6788, 0.6227], ["O", 0.4058, 0.7083, 0.5433], ["O", 0.6565, 0.8605, 0.7527], ["O", 0.5659, 0.4052, 0.2103], ["O", 0.243, 0.5436, 0.7472], ["Nb", 0.5966, 0.8682, 0.8281], ["O", 0.1591, 0.2724, 0.7851], ["O", 0.232, 0.6936, 0.4415], ["O", 0.9194, 0.9784, 0.4166], ["La", 0.6286, 0.8927, 0.5746], ["O", 0.9002, 0.5952, 0.2385], ["O", 0.5894, 0.1577, 0.2838], ["La", 0.4201, 0.4119, 0.3804], ["O", 0.8808, 0.996, 0.5947], ["O", 0.959, 0.9311, 0.7766], ["La", 0.6058, 0.5445, 0.5481], ["O", 0.9745, 0.3458, 0.2807], ["La", 0.9081, 0.593, 0.6633], ["O", 0.3864, 0.3815, 0.4889], ["O", 0.8589, 0.5632, 0.3604], ["La", 0.2987, 0.4765, 0.8314], ["O", 0.7328, 0.0784, 0.6704], ["O", 0.1153, 0.1535, 0.5141], ["O", 0.1823, 0.3845, 0.3512], ["O", 0.7319, 0.3784, 0.816], ["O", 0.7676, 0.9561, 0.8626], ["O", 0.4122, 0.1289, 0.4809], ["La", 0.7195, 0.2075, 0.8661], ["O", 0.8253, 0.2042, 0.3809], ["O", 0.5228, 0.9502, 0.8779], ["La", 0.2551, 0.6141, 0.6228], ["O", 0.0361, 0.3895, 0.458], ["Nb", 0.2381, 0.2915, 0.7144], ["O", 0.7225, 0.3509, 0.6953], ["Nb", 0.7541, 0.5065, 0.4245], ["O", 0.14, 0.6396, 0.3157], ["La", 0.7012, 0.4073, 0.288], ["O", 0.4006, 0.8309, 0.7823], ["O", 0.8262, 0.2365, 0.5561], ["O", 0.0036, 0.8431, 0.642], ["La", 0.2964, 0.9098, 0.8591], ["La", 0.9276, 0.7922, 0.2724], ["La", 0.9532, 0.4949, 0.5277], ["O", 0.2464, 0.2704, 0.8843], ["O", 0.645, 0.9873, 0.4755], ["O", 0.5232, 0.6796, 0.8426], ["La", 0.5879, 0.1314, 0.4149], ["La", 0.9065, 0.321, 0.7411], ["La", 0.2635, 0.9647, 0.6453], ["O", 0.5912, 0.3378, 0.3761], ["O", 0.4786, 0.071, 0.6987], ["O", 0.2855, 0.1571, 0.7011], ["La", 0.765, 0.086, 0.3008], ["La", 0.5407, 0.6286, 0.7063], ["La", 0.6405, 0.2305, 0.609], ["O", 0.1293, 0.7137, 0.5713], ["Nb", 0.3196, 0.1984, 0.5219], ["La", 0.6623, 0.8034, 0.4277], ["O", 0.9976, 0.5684, 0.7598], ["O", 0.4327, 0.1582, 0.8491], ["O", 0.1723, 0.8924, 0.2362], ["O", 0.3751, 0.9851, 0.3717], ["O", 0.6536, 0.0888, 0.7817], ["O", 0.3019, 0.4246, 0.6585], ["O", 0.0031, 0.1043, 0.2775], ["O", 0.037, 0.1886, 0.6946], ["La", 0.8988, 0.1585, 0.471], ["O", 0.3852, 0.7238, 0.2485], ["O", 0.1207, 0.9024, 0.4638], ["La", 0.481, 0.5575, 0.24], ["O", 0.1554, 0.8302, 0.7883], ["La", 0.9061, 0.7093, 0.8013], ["O", 0.7198, 0.8027, 0.2362], ["O", 0.9329, 0.2642, 0.8373], ["La", 0.3074, 0.872, 0.5093], ["O", 0.8772, 0.6326, 0.4766], ["La", 0.2786, 0.5282, 0.4808], ["La", 0.0065, 0.4484, 0.3729], ["La", 0.3546, 0.7651, 0.3584], ["O", 0.4493, 0.2854, 0.5789], ["O", 0.4691, 0.9953, 0.5863], ["O", 0.2194, 0.43, 0.2262], ["O", 0.7599, 0.3574, 0.4593], ["O", 0.7253, 0.7823, 0.517], ["O", 0.4815, 0.8082, 0.671], ["Nb", 0.2037, 0.6934, 0.7568], ["La", 0.0132, 0.244, 0.6047], ["O", 0.7695, 0.4869, 0.5846], ["O", 0.4237, 0.4145, 0.7564], ["Nb", 0.5764, 0.9748, 0.7134], ["O", 0.1417, 0.4501, 0.5584], ["O", 0.2453, 0.1606, 0.3901], ["H", 0.521, 0.3099, 0.1968], ["H", 0.1928, 0.9198, 0.1992], ["H", 0.7447, 0.8611, 0.2047], ["H", 0.4487, 0.8212, 0.2396], ["H", 0.0064, 0.856, 0.9158], ["H", 0.3912, 0.2114, 0.8641], ["H", 0.0959, 0.5665, 0.8554], ["H", 0.2638, 0.2789, 0.9222]]}, "definitions": "The barrier for holes is the channel's valence edge less the insulator's, and that for electrons is the insulator's conduction edge less the channel's. By our own rule, the glass's valence edge passes over one filled level for every 20 anions, which in oxides usually puts it 0.2 to 0.7 eV under the highest, and with nitrogen can put it further. Its conduction edge passes over up to as many empty levels that are spread over fewer than ten atoms.", "run_times": ["r²SCAN and HSE06 on the channel in our DFT code, 2 runs (3 to 12 atoms): 22 to 28 s each on 16 vCPUs (AMD EPYC, Intel Xeon).", "melt, quench and vibrations of the glass with PET-MAD, 6 runs (92 atoms): 1,123 to 1,785 s each on 4 vCPUs (AMD EPYC, Intel Xeon).", "r²SCAN relaxation of the glass in our DFT code, 6 runs (92 atoms): 192 to 1,268 s each on 16 vCPUs (AMD EPYC, Intel Xeon).", "levels of the glass in our DFT code, once with HSE06 and twice with dielectric-dependent PBE0, 6 runs (92 atoms): 231 to 415 s each on 16 vCPUs (AMD EPYC, Intel Xeon).", "melt and quench of the film with PET-MAD, 16 runs (120 atoms): 794 to 2,094 s each on 4 vCPUs (AMD EPYC, Intel Xeon).", "relaxation of the sheet on the film with PET-MAD and D3, 16 runs (156 atoms): 284 to 570 s each on 4 vCPUs (AMD EPYC, Intel Xeon).", "r²SCAN+rVV10 relaxation of the stack in our DFT code, 16 runs (156 atoms): 83 to 172 s each on 16 vCPUs (AMD EPYC, Intel Xeon)."]}